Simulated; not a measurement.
{"formula": "CuCr2PaO8", "space_group": "I-4m2", "property": "relaxed structure and formation energy", "method": {"name": "r²SCAN+U (U = 1 eV on Cr)", "program": "dft", "known_error": "On oxides and halides with a U in our tests, it missed measured formation enthalpies by 0.03 eV per atom and volumes by 1% on average."}, "notes": ["A learned potential took the relaxation's first steps, and DFT finished it. No distortion of lower symmetry was looked for, except any that an order of spins or orbitals brings, so the crystal may be unstable against one.", "The values with spin–orbit coupling rest on a further run, with no atom moved and the spins started along c. All the others leave it out. With Pa to Cm we haven't tested the coupling's effect on the formation energy against measurement, and it can differ much between functionals and between programs.", "The hull is built from a list of measured and predicted phases of these elements, in the same method. Most of those were relaxed by a learned potential and then loosely by DFT, which in a few left the potential's cell as it was.", "The energies of the metals with a U, and of O₂, F₂ and Cl₂, each have a shift that is fitted to measured formation enthalpies.", "A label such as Cr1 counts that element's sites, in the structure's order.", "The formation energy is relative to fcc Cu, Cr's fitted energy, tetragonal Pa and O₂'s fitted energy.", "Our list of phases has no other structure of this formula, so none was compared.", "Few compounds of Pa have been made, so a missing competing phase is likelier than usual.", "r²SCAN binds monovalent Cu in oxides too weakly against divalent Cu and the metal, by about 0.1 eV for each Cu atom in our test against measurement. So it makes Cu₂O unstable against CuO and Cu, though the real one is stable.", "Protactinium has no stable isotope, so this crystal is radioactive.", "Its gap is called direct or indirect in the zone of the magnetic cell, which is twice as large as the crystal's primitive cell and folds its bands.", "r²SCAN+U can choose the wrong magnetic order, or give one to a crystal that really has none."], "caution": "Some of these results are doubtful; see the notes after them.", "structure": {"cell": {"a": 6.859, "c": 6.435}, "sites": [["Cu", "2a", 0, 0, 0], ["Cr", "2b", 0, 0, 0.5], ["Cr", "2c", 0, 0.5, 0.25], ["Pa", "2d", 0, 0.5, 0.75], ["O", "8i", 0.202, 0, 0.3352], ["O", "8i", 0.3105, 0, 0.9122]], "relaxed_in": "r²SCAN+U (U = 1 eV on Cr)", "before_relaxation": {"source": "a calculated one from the Alexandria database", "space_group": "I-4m2", "cell": {"a": 6.943, "c": 6.51}, "sites": [["Cu", "2a", 0, 0, 0], ["Cr", "2b", 0, 0, 0.5], ["Cr", "2c", 0, 0.5, 0.25], ["Pa", "2d", 0, 0.5, 0.75], ["O", "8i", 0.2048, 0, 0.3353], ["O", "8i", 0.3101, 0, 0.9131]]}}, "values": {"formation_energy_eV_per_atom": -2.177, "energy_above_hull_meV_per_atom": 166, "band_gap_eV": 0.64, "gap_is_direct": false, "least_direct_gap_eV": 0.7, "density_g_per_cm3": 5.78, "volume_Å3_per_atom": 12.61, "magnetic_order": "antiferromagnetic", "kind_of_order_is_decided_in_this_method": true, "net_moment_μB_per_formula_unit": 0.0, "formation_energy_with_spin_orbit_eV_per_atom": -2.186, "band_gap_with_spin_orbit_eV": 0.62, "dimensions_of_bonding": 3, "is_polar": false, "nearest_neighbours_Å": {"Cr–O": 1.67, "Pa–O": 2.12, "Cu–O": 2.2}, "neighbours": {"Cu": "8 O (4 at 2.20 and 4 at 2.56 Å) [distorted CuO₈ triangular dodecahedron]", "Cr1": "4 O at 1.74 Å [CrO₄ tetrahedron, angles 105 to 112°]", "Cr2": "4 O at 1.67 Å [CrO₄ tetrahedron, angles 102 to 113°]", "Pa": "8 O (4 at 2.12 and 4 at 2.53 Å)", "O1": "1 Cr at 1.74 Å, 1 Pa at 2.12 Å and 1 Cu at 2.56 Å", "O2": "1 Cr at 1.67 Å, 1 Cu at 2.20 Å (Cr–O–Cu 156°) and 1 Pa at 2.53 Å"}, "shortest_distances_of_other_pairs_Å": {"Cu–Cr": 3.22, "Cr–Pa": 3.22, "Cu–Pa": 3.79, "Cr–Cr": 3.79}, "lowest_mixture_of_other_formulas": [{"formula": "CrO2", "space_group": "P4_2/mnm", "share_of_atoms": 0.375, "formation_energy_eV_per_atom": -2.077, "structure_is_from": "the Materials Project"}, {"formula": "Pa2O5", "space_group": "R-3m", "share_of_atoms": 0.292, "formation_energy_eV_per_atom": -3.954, "structure_is_from": "our own calculations"}, {"formula": "CuCrO4", "space_group": "Cmcm", "share_of_atoms": 0.25, "formation_energy_eV_per_atom": -1.363, "structure_is_from": "the Materials Project"}, {"formula": "CuO", "space_group": "C2/c", "share_of_atoms": 0.083, "formation_energy_eV_per_atom": -0.845, "structure_is_from": "the Materials Project"}], "energy_above_that_mixture_meV_per_atom": 166}, "notes_on_the_results": {"notes": ["Through its 8 O, Cu shares edges with 2 Cr and 4 Pa, and corners with 4 Cr. Through its 4 O, Cr1 shares edges with 2 Cu, and corners with 4 Pa. Through its 4 O, Cr2 shares edges with 2 Pa, and corners with 4 Cu. Through its 8 O, Pa shares edges with 4 Cu and 2 Cr, and corners with 4 Cr.", "Occupations of the d shells' natural orbitals, out of 1 for each spin, with U = 1 eV on Cr: Cr1, majority 0.95 × 2, 0.36 × 2, 0.34 and minority 0.30 × 2, 0.28, 0.19 × 2; Cr2, 0.44 × 3, 0.43, 0.42 in both spins.", "The electrons with a U may settle in several states, and this is the lowest that a search found in this cell.", "Spin–orbit coupling changes the gap by at most a third, and on average narrows the direct gaps by under a third of the least one, so the bands are taken not to be inverted by it.", "In our tests on oxides of tetravalent or pentavalent Cr, so narrow a gap in r²SCAN with a U was typically a quarter of HSE06's. So it may be several times too narrow, though the only one that we could set against measurement was too wide."]}, "run_times": {"relaxation_and_ground_state": ["The learned potential PET-OMat, first guess at the structure, which DFT may not use (12 atoms): 11 s on 4 vCPUs (AMD EPYC).", "r²SCAN+U single point, 11 runs: from 11 s (12 atoms, 5×5×5 k-mesh, light settings) to 54 s (12 atoms, 256 k-points, spin-polarised) on 4 vCPUs, summing to 5.1 min.", "r²SCAN+U single point, 4 runs (spin-polarised): from 27 s (24 atoms, 96 k-points, light settings) to 62 s (24 atoms, 108 k-points, light settings) on 16 vCPUs, summing to 2.7 min.", "r²SCAN+U search for the lowest filling of the orbitals, 2 runs (3×3×3 k-mesh, spin-polarised, light settings): 9 s (12 atoms) and 54 s (24 atoms) on 4 vCPUs.", "r²SCAN+U relaxation (12 atoms, 5×5×5 k-mesh, spin-polarised, 8 steps): 80 s on 16 vCPUs (Intel Xeon).", "r²SCAN+U single point with band energies, 4 runs (24 atoms, spin-polarised): from 13 s (36 k-points, bands at 11 k-points) to 54 s (128 k-points, bands at 12 k-points) on 16 vCPUs, summing to 2.5 min.", "r²SCAN+U+SOC single point with band energies, 2 runs (24 atoms, 36 k-points): 3.0 min (bands at 11 k-points) and 10 min (with a search for the band edges over many further k-points) on 16 vCPUs (Intel Xeon).", "Together these used 5.6 vCPU-hours."]}}